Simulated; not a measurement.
{"formula": "Co3O4", "space_group": "Fd-3m", "property": "relaxed structure and ground state", "method": {"name": "revPBE+D3", "program": "dft", "in_general": "The crystal is relaxed with density functional theory in a plane-wave PAW code, using revPBE+D3, with spin. That is revPBE, a GGA functional, with the D3(BJ) correction for dispersion forces. DFT starts from a learned potential's guess (PET-MAD or PET-OMat) where that lies near the starting structure, and from the starting structure too where the guess goes far. A few collinear magnetic orders are tried wherever a moment survives, and the relaxation keeps the starting symmetry unless such an order lowers it. All this is at 0 K, for perfectly ordered crystals, without zero-point energy, spin–orbit coupling or a Hubbard U."}, "caution": "Some of these results are doubtful; see the notes after them.", "structure": {"origin_choice": 2, "cell": {"a": 8.067}, "sites": [["Co", "8a", 0.125, 0.125, 0.125], ["Co", "16d", 0.5, 0.5, 0.5], ["O", "32e", 0.2625, 0.2625, 0.2625]], "relaxed_in": "revPBE+D3", "starting_structure": "a measured one from the Crystallography Open Database", "before_relaxation": {"space_group": "Fd-3m", "origin_choice": 2, "cell": {"a": 8.082}, "sites": [["Co", "8a", 0.125, 0.125, 0.125], ["Co", "16d", 0.5, 0.5, 0.5], ["O", "32e", 0.2627, 0.2627, 0.2627]]}}, "values": {"volume_Å3_per_atom": 9.37, "density_g_per_cm3": 6.09, "formation_energy_eV_per_atom": -0.942, "band_gap_eV": 0.39, "least_direct_gap_eV": 0.39, "magnetic_order": "antiferromagnetic", "net_spin_moment_μB_per_formula_unit": 0.0, "largest_atomic_spin_moment_μB": 2.13}, "measured": ["Measured at 301 K: a = 8.082 Å (Physics and Chemistry of Minerals 17, 168, 1990; COD 9005887). The relaxed volume is 0.6% smaller. In the measured cell, the relaxed fractional coordinates put every atom within 0.01 Å of its measured place."], "notes_on_the_results": {"notes": ["Relaxed Co₃O₄: space group Fd-3m, 14 atoms in the primitive cell, 9.37 Å³ per atom, 6.09 g/cm³", "Neighbours: Co1 has 4 O at 1.92 Å [CoO₄ tetrahedron]. Co2 has 6 O at 1.92 Å [CoO₆ octahedron, angles 84 to 96°]. O has 4 Co at 1.92 Å. The shortest Co–Co distance is 2.85 Å.", "Formation energy: −0.942 eV per atom, from ferromagnetic hcp Co (space group P6_3/mmc) and O₂ molecules.", "D3's coefficients for Co aren't steady in this crystal. As its lengths go from 85% to 102%, their change moves D3's energy by 34 meV per atom, by the program s-dftd3. In our tests of HSE06+D3, crystals in which it moved by over 8 meV per atom typically came out 2% larger in volume than in r²SCAN+rVV10, and others 3% smaller. So this cell and its energy may be false.", "Magnetism: antiferromagnetic, with no net moment. Spins are opposed in all of the Co1–Co1 pairs at 3.49 Å. The spins form alternating (100) layers, 2.0 Å apart. The moments within atomic spheres, whose radii are about 0.4 of each atom's shortest bond and so grow with it, are Co1 ±2.13, O ±0.05 μB.", "This is the lowest state found from 11 collinear starts. On the structure relaxed from parallel spins, rougher runs with fewer k-points give the states these energies in meV per magnetic atom, by the share of Co1–Co1 pairs that are opposed: this order (all at 3.49 Å), −30; 3/4 at 3.49 Å, −23; half at 3.49 Å, −15.6; parallel, 0. With the full k-points, and relaxed only where that promised a gain, this state lies 30 meV per magnetic atom below parallel spins. Relaxing this order promised next to no gain, so its structure is the one to which the parallel start relaxed. The list leaves out further states, from +2.9 up. The atoms that count as magnetic here are 1/3 of the Co.", "Band gap (revPBE+D3): 0.39 eV, direct, at X."], "on_the_method": {"caveats": ["D3's coefficients for Co aren't steady in this crystal. As its lengths go from 85% to 102%, their change moves D3's energy by 34 meV per atom, by the program s-dftd3. In our tests of HSE06+D3, crystals in which it moved by over 8 meV per atom typically came out 2% larger in volume than in r²SCAN+rVV10, and others 3% smaller. So this cell and its energy may be false.", "D3's coefficients change steeply with this crystal's size, which may have given it a false cell, energy, modulus or magnetic order."]}}, "run_times": {"this_calculation": ["revPBE+D3 single point, 17 runs: from 3 s (14 atoms, 5×5×5 k-mesh, light settings) to 1.7 min (14 atoms, 5×5×5 k-mesh, spin-polarised, light settings) on 4 vCPUs, summing to 7.5 min.", "revPBE+D3 relaxation (14 atoms, 5×5×5 k-mesh, spin-polarised, 6 steps): 30 s on 4 vCPUs (Intel Xeon).", "revPBE+D3 single point with band energies, 2 runs (14 atoms, 7×7×7 k-mesh, spin-polarised): 33 s (bands at 4 k-points) and 39 s (bands at 46 k-points) on 4 vCPUs.", "s-dftd3, D3 dispersion energies at several volumes (14 atoms): 1 s on 4 vCPUs (AMD EPYC).", "Together these used 37 vCPU-minutes."]}}